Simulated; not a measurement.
{"formula": "Ag2MgSbS4", "space_group": "I-4", "property": "plasma frequency and Fermi velocity", "method": {"name": "r²SCAN+rVV10", "program": "The DFT code and BoltzTraP2 26.3.1", "known_error": "In our tests on 28 metals, its plasma frequencies missed the measured ones by 13% in the median and were mostly too high, most of all in the magnets Fe and FeSn, at 1.7 and 2.6 times the measured."}, "notes": ["BoltzTraP2 interpolated the bands from 456 irreducible k-points. The sums over the Fermi surface are at 300 K, without spin–orbit coupling. The plasma frequency is Drude's, unscreened. All electrons are taken to have one mean free path λ, which isn't calculated. Correlations that make electrons heavier are left out.", "These are the figures of the magnetic order that is given, and can change much with that order."], "caution": "Some of these results are doubtful; see the notes after them.", "values": {"plasma_frequency_eV": 0.9, "rms_fermi_velocity_1e5_m_per_s": 1.63, "resistivity_times_mean_free_path_1e-16_ohm_m2": 122, "lowest_plasma_frequency_eV": 0.69, "highest_plasma_frequency_eV": 0.98, "resistivity_times_mean_free_path_along_best_axis_1e-16_ohm_m2": 99.6, "resistivity_times_mean_free_path_along_worst_axis_1e-16_ohm_m2": 225, "spin_polarisation_of_current_percent": -46}, "structure": {"cell": {"a": 5.848, "c": 11.333}, "sites": [["Ag", "2a", 0, 0, 0], ["Ag", "2c", 0, 0.5, 0.25], ["Mg", "2b", 0, 0, 0.5], ["Sb", "2d", 0, 0.5, 0.75], ["S", "8g", 0.2414, 0.245, 0.6222]], "relaxed_in": "r²SCAN+rVV10", "starting_structure": "a calculated one from the Alexandria database"}, "ground_state": {"method": "r²SCAN+rVV10", "program": "dft", "energy_above_hull_meV_per_atom": 136, "magnetic_order": "ferromagnetic", "kind_of_order_is_decided_in_this_method": false}, "notes_on_the_results": {"notes": ["The plasma frequency is 0.98 eV in the ab plane and 0.69 along c, with a root mean square of 0.90.", "The resistivity times λ is 99.6 × 10⁻¹⁶ Ω m² in the ab plane and 225 along c, with a harmonic mean of 122.", "The mean plasma frequency is 0.47 eV for the majority spin and 0.77 eV for the minority spin, which add in squares. In these sums the two spins have 0.20 and 0.08 states per eV and atom, with root-mean-square velocities of 0.99 and 2.65 × 10⁵ m/s. With one relaxation time, the current's spin polarisation is 46%, in favour of the minority spin.", "In this method it has few carriers, whose number rests on a slight overlap of the bands, so these figures are only rough.", "The remaining notes are on the crystal's structure and ground state.", "The magnetic order is undecided, since no order with opposed spins was tried. DFT often gives a metal weak moments that the real one lacks, so this one's may not be real."]}, "run_times": {"this_property": ["r²SCAN+rVV10 single point with band energies, 4 runs (8 atoms, 432 k-points, spin-polarised): from 15 s (bands at 67 k-points) to 91 s (bands at 320 k-points) on 16 vCPUs, summing to 2.6 min.", "BoltzTraP2, band interpolation and Boltzmann transport, 3 runs (8 atoms, 2 bands): from 2 s (67 irreducible k-points) to 3 s (456 irreducible k-points) on 4 vCPUs (AMD EPYC), summing to 7 s.", "Together these used 43 vCPU-minutes."]}}